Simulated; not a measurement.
{"formula": "Cu2AuF8", "space_group": "C2/m", "property": "refractive index and optical absorption", "method": {"name": "r²SCAN+rVV10 by independent particles, moved to HSE06's gap, without excitons, local fields, phonons or spin–orbit coupling", "program": "dft", "known_error": "We have no test on magnets, and in our tests on 54 other crystals with direct gaps over 1.2 eV, it missed the refractive index measured below the gap by 3% on average."}, "notes": ["HSE06 can hold up moments and open a false gap in a compound of more than divalent copper that is really a metal.", "The onsets share the error of HSE06's gap. In our tests on 44 magnetic insulators of 3d metals, HSE06 missed the measured gap, mostly an edge of absorption, by 0.7 eV on average, and was usually too wide.", "Coordinates of k are in the reciprocal axes of the conventional cell.", "The remaining notes are on the crystal's structure and ground state.", "Without a U, the gap in r²SCAN+rVV10 of a compound with moments on an open d shell can be several times too narrow.", "r²SCAN+rVV10 can choose the wrong magnetic order, or give one to a crystal that really has none."], "caution": "Some of these results are doubtful; see the notes after them.", "values": {"refractive_index_at_long_wavelengths": 2.81, "electronic_permittivity": 7.92, "refractive_index_at_589_nm": 1.86, "refractive_index_at_589_nm_by_polarisation": {"at 30° from a": 1.69, "along b": 1.77, "at 12° from c": 2.17}, "birefringence_at_long_wavelengths": 2.3, "birefringence_at_589_nm": 0.472, "abbe_number": null, "onset_of_direct_absorption_at_1_per_μm_eV": 0.69, "onset_above_band_gap_eV": 0.1, "onset_of_direct_absorption_at_10_per_μm_eV": 0.71, "direct_absorption_at_589_nm_per_μm": 14, "efficiency_of_an_ideal_solar_cell_0.5_μm_thick_by_direct_absorption_percent": 17.3}, "structure": {"cell": {"a": 8.862, "b": 4.983, "c": 8.779, "beta": 132.25}, "sites": [["Cu", "4i", 0.0821, 0, 0.4029], ["Au", "2a", 0, 0, 0], ["F", "4i", 0.1634, 0, 0.6695], ["F", "4i", 0.3281, 0, 0.4883], ["F", "8j", -0.0232, 0.2439, 0.1531]], "relaxed_in": "r²SCAN+rVV10", "starting_structure": "a calculated one from the Alexandria database"}, "ground_state": {"method": "r²SCAN+rVV10", "program": "dft", "energy_above_hull_meV_per_atom": 157, "magnetic_order": "ferromagnetic", "kind_of_order_is_decided_in_this_method": false}, "notes_on_the_results": {"notes": ["Every transition is moved up by 0.53 eV, which makes the least direct gap 0.69 eV, as in HSE06. The band gap in HSE06 is 0.58 eV, and without phonons nothing is absorbed between the two.", "The transition across r²SCAN+rVV10's least direct gap, at a point near k = (1, 0.4, −0.51), is weak: its Kane energy 2|p|²/m is 0.13 eV, as a mean over polarisations. No transition at that point up to 3.0 eV higher has a mean Kane energy of 1 eV. But absorption is strong just above that gap, so the transition across the least direct gap doesn't describe the edge.", "Some polarisation reaches 1 per μm at 0.69 eV, and each has done so by 1.19 eV. But they don't all reach it at once until 1.46 eV.", "Up to 8 eV, the mean ε₂, smoothed by 0.1 eV, has 7 peaks, of which the lowest in energy and the most prominent are 15 at 0.8 eV, 2.9 at 3.6 eV, 2.6 at 6.1 eV and 3.5 at 7.4 eV.", "Light of 589 nm lies above the direct gap, so the index there is the real part of a complex one, which we haven't tested and which can change fast with the wavelength. The mean index doesn't rise from 656 nm to 486, where it is 1.84 and 1.60, so it has no Abbe number.", "Sunlight (AM1.5G) offers 63.0 mA/cm² above the band gap of 0.58 eV, of which a film 500 nm thick on a mirror, with no reflection at its front, absorbs 59.4 by direct transitions. With only the radiative loss of a perfect absorber with that gap, a film's efficiency would be 17.3%. That is as uncertain as the absorption near the edge.", "The shift exceeds the gap that it corrects, so the strength of the absorption near the edge is uncertain. Where that absorption is strong, the index is uncertain too, even at long wavelengths. In a magnet one shift for all transitions is crude, and those within an ion's own shell, which colour many such crystals, are missing. Local fields would lower the index and the absorption most for light polarised perpendicular to its chains. If p, d or f levels of Au form a band edge, spin–orbit coupling mixes them, which can brighten a weak or forbidden transition, though not one that parity forbids, and can shrink the spread between polarisations.", "The remaining notes are on the crystal's structure and ground state.", "The crystal's relaxation moved far from the starting structure.", "The magnetic order is undecided, since the lowest states are too close to rank with confidence."]}, "run_times": {"this_property": ["HSE06 single point with band energies, 3 runs (11 atoms, 60 k-points, spin-polarised): from 30 s (bands at 14 k-points) to 34 s (bands at 7 k-points) on 16 vCPUs (AMD EPYC), summing to 96 s.", "PBEsol+U single point, 2 runs (11 atoms, 18 k-points, spin-polarised): 9 s each on 4 vCPUs (Intel Xeon).", "PBEsol+U search for the lowest filling of the orbitals (11 atoms, 18 k-points, spin-polarised, light settings): 31 s on 4 vCPUs (Intel Xeon).", "r²SCAN+rVV10 single point with independent-particle optics (11 atoms, 672 k-points, 336-point k-mesh for the optics, 90 bands, k·p interpolation between the k-points, spin-polarised): 36 s on 16 vCPUs (AMD EPYC).", "r²SCAN+rVV10 single point with independent-particle optics (11 atoms, 672 k-points, 1 k-point for the optics, 14 empty bands, spin-polarised): 64 s on 16 vCPUs (AMD EPYC).", "Together these used 56 vCPU-minutes."]}}